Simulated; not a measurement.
{"formula": "Si", "crystal": "Si", "space_group": "Fd-3m", "property": "how much a point defect lowers the lattice thermal conductivity", "of": {"defect": "Na between the atoms", "charge": 1, "unpaired_electrons": 0, "masses_amu": {"Na": 23.0}, "1e20_per_cm3_as_percent_of_the_atoms": 0.2}, "series": ["Defects between the atoms in Si, at a charge of +1, as scatterers of heat", "Na between the atoms in Si, at each charge, as a scatterer of heat", "Na between the atoms in different crystals, at a charge of +1, as a scatterer of heat"], "method": {"programs": "VASP 6.6.1 for the forces, phono3py 4.13 for three-phonon scattering and the Boltzmann equation, FourPhonon 1.3 for four-phonon scattering, and our own scripts for the sum over the three lowest branches, isotope scattering (by Tamura's formula), relaxations, force constants and T-matrix", "steps": ["The defect's spin and starting structure were taken from a separate search of ours in VASP, among several structures. By that search's energies in r²SCAN, set against HSE06's band edges, this is its stable charge for Fermi levels from 0 to 1.11 eV above the valence-band top, in a gap of 1.14 eV.", "It was relaxed in r²SCAN in supercells of 64 and 216 sites, and from r²SCAN's structure in HSE06 and in PBEsol in 64, each at that method's own lattice constants, in a uniform background charge. Since one k-point can distort a defect in the small supercell, r²SCAN relaxed it there with 4 symmetric ones, and the force that one alone then leaves was taken out of the other two methods' relaxations. Its distances and stretching constants are given for the large supercell in r²SCAN, and for the small one in the other two.", "In each of those, force constants were calculated for the guest and its first neighbours, and for any far-moved or spin-bearing atoms and their neighbours, by moves of ±0.02 Å, with symmetry used for equivalent atoms. HSE06 and PBEsol take the change from the small supercell to the large one from r²SCAN. Further out, to about 11 Å, the change in the force constants comes from the defect's strain and the pure crystal's third-order constants.", "Each phonon's rate of scattering is the T-matrix's, which holds to all orders for one defect in an endless crystal (after Mingo and others, 2010). It's averaged over the defect's orientations, multiplied by the concentration, and added to the phonon's other rates. A rate that is given for a frequency is a weighted mean over the phonons within about 12% of it, each scaled to it as the fourth power (or within about 20% and as the square, for the pure crystal's). So near a sharp resonance it can be far from the rate at that very frequency. Mass and bonds interfere, so their separate parts don't add up to the whole. A resonance here is a frequency at which one scattering channel's phase shift rises through an odd multiple of π/2, where that channel scatters as strongly as it can. It may be sharp or very broad, and is counted only if the shift goes on by at least 0.1π before it falls back. The shifts are found with the crystal's spectrum smoothed over about 0.2% of its highest frequency, so a resonance that needs a sharper feature of that spectrum, such as a flat band's edge, isn't counted. In 200 tests on coarser grids of frequencies and wavevectors, 96% gave the same result within 3%. In the others the lowest resonance moved by up to 60%, or was found on only one grid.", "The pure crystal was relaxed in each method, at 0 K and with no thermal expansion. HSE06's was relaxed in r²SCAN with the hybrid's change in the forces and stress added, as found in a supercell of 64 atoms.", "Its harmonic force constants come from moving each atom by ±0.02 Å, in r²SCAN in a supercell of 216 atoms. HSE06's and PBEsol's are those, plus the method's own difference from r²SCAN in 64 atoms. Each supercell has one k-point, away from Γ, and a cutoff of 420 eV.", "Its third- and fourth-order constants were fitted to the forces in small, randomly shaken supercells, in r²SCAN and in PBEsol. HSE06 has no fit of its own. It takes r²SCAN's, with the third order multiplied by 1.02, the ratio of the two methods' cubic forces in one shaken supercell.", "The conductivity is the lattice's alone, with three-phonon, four-phonon and natural isotope scattering, and is a mean over directions unless one is named. Relaxation times were summed over a mesh of 29,791 wavevectors, except in the three lowest branches, which our own script summed over 6,000 distinct ones that crowd towards Γ. There the three- and four-phonon rates are interpolated, with the three-phonon ones near Γ calculated on meshes two and four times as fine. For longer waves than were calculated, both are taken to fall as the square of the frequency. What the full solution of the Boltzmann equation adds to the relaxation times' result was taken from a mesh of 9,261 wavevectors, and the tunnelling between branches was added."], "known_error": "This method missed our pass mark against measurements at 300 K. For 11 impurities that give few free carriers, r²SCAN's added thermal resistivity is typically off by a factor of 1.6, either way, where the mark was 1.5. The worst three are off by 2.5 to 3, and the conductivity itself typically by 22%. Of 21 pairs of their samples that differ clearly, 15 are in the right order. A twelfth impurity gave no result. No interstitial is in that check. It's much worse for dopants that give free carriers. For five in Si, 3C-SiC and GaN, the measured added resistivity is typically four times r²SCAN's, and can be far more, probably because the carriers' own scattering is left out. So these values aren't those of a crystal with that many free carriers. The change in the force constants is cut off beyond the nearest atoms, in every method alike. Against r²SCAN's own forces for a frozen sound wave, on ten dopants, that put the bonds' part of the scattering off by about 10% in the middle of the acoustic band, and by a typical factor of 1.5 (2.7 at worst) at the lowest frequencies tested, either way. Against published calculations of 12 defects, r²SCAN's added resistivity is within 40% for nine. For three shallow dopants it's about two to four times smaller than theirs, which we haven't explained."}, "results": {"r²SCAN": {"mean_conductivity_at_300_K_without_free_carriers_W_per_m_K": {"pure": 159, "1e17 per cm³": 159, "1e18 per cm³": 158, "1e19 per cm³": 148, "1e20 per cm³": 107, "1e21 per cm³": 52.1}, "defects_per_cm3_that_lower_it_by": {"a tenth": 1.6e+19, "half": 3e+20}, "with_1e20_defects_per_cm3": {"fall_at_300_K_percent": 32, "added_thermal_resistivity_at_300_K_m_K_per_kW": 3.0, "conductivity_at_300_K_with_part_of_the_scattering_W_per_m_K": {"the change of the bonds alone, as if the guest had no mass": 115}, "other_conductivities_W_per_m_K": {"at 200 K": {"pure": 285, "with_defects": 174}, "at 400 K": {"pure": 110, "with_defects": 79.9}, "at 600 K": {"pure": 67.1, "with_defects": 53.1}, "with boundaries that limit free paths to 20 nm, at 300 K": {"pure": 17.9, "with_defects": 13.6}, "with boundaries that limit free paths to 100 nm, at 300 K": {"pure": 46.2, "with_defects": 28.8}, "with boundaries that limit free paths to 1000 nm, at 300 K": {"pure": 95.0, "with_defects": 55.9}}, "below_which_half_of_the_heat_is_carried_by_relaxation_times_at_300_K": {"frequency_THz": {"pure": 3.1}, "free_path_nm": {"pure": 370}}, "mean_scattering_rates_of_phonons_at_300_K_per_ns": {"1 THz": {"by_the_defects": 0.037, "by_their_bonds_alone": 0.019, "in_the_pure_crystal": 0.95}, "1.5 THz": {"by_the_defects": 0.21, "by_their_bonds_alone": 0.1, "in_the_pure_crystal": 2.5}, "2 THz": {"by_the_defects": 0.75, "by_their_bonds_alone": 0.36, "in_the_pure_crystal": 5.5}, "3 THz": {"by_the_defects": 6.3, "by_their_bonds_alone": 3.1, "in_the_pure_crystal": 14}, "4 THz": {"by_the_defects": 44, "by_their_bonds_alone": 38, "in_the_pure_crystal": 41}, "6 THz": {"by_the_defects": 110, "by_their_bonds_alone": 120, "in_the_pure_crystal": 53}}}, "lowest_resonance": {"frequency_THz": 7.2}, "the_guest's_neighbours": [{"to": "4 Si", "distance_Å": 2.5, "stretching_constant_eV_per_Å2": 4.8}, {"to": "6 Si", "distance_Å": 2.78, "stretching_constant_eV_per_Å2": 2.1}], "principal_stiffnesses_against_moving_that_atom_alone_eV_per_Å2": {"Na": [8.9, 8.9, 8.9]}}, "HSE06": {"mean_conductivity_at_300_K_without_free_carriers_W_per_m_K": {"pure": 167, "1e17 per cm³": 167, "1e18 per cm³": 166, "1e19 per cm³": 157, "1e20 per cm³": 114, "1e21 per cm³": 55.4}, "defects_per_cm3_that_lower_it_by": {"a tenth": 1.7e+19, "half": 3.1e+20}, "with_1e20_defects_per_cm3": {"fall_at_300_K_percent": 32, "added_thermal_resistivity_at_300_K_m_K_per_kW": 2.8, "conductivity_at_300_K_with_part_of_the_scattering_W_per_m_K": {"the change of the bonds alone, as if the guest had no mass": 122}, "other_conductivities_W_per_m_K": {"at 200 K": {"pure": 302, "with_defects": 185}, "at 400 K": {"pure": 116, "with_defects": 84.7}, "at 600 K": {"pure": 70.9, "with_defects": 56.3}, "with boundaries that limit free paths to 20 nm, at 300 K": {"pure": 18.1, "with_defects": 13.8}, "with boundaries that limit free paths to 100 nm, at 300 K": {"pure": 46.6, "with_defects": 29.1}, "with boundaries that limit free paths to 1000 nm, at 300 K": {"pure": 97.0, "with_defects": 57.1}}, "below_which_half_of_the_heat_is_carried_by_relaxation_times_at_300_K": {"frequency_THz": {"pure": 3.0}, "free_path_nm": {"pure": 440}}, "mean_scattering_rates_of_phonons_at_300_K_per_ns": {"1 THz": {"by_the_defects": 0.035, "by_their_bonds_alone": 0.017, "in_the_pure_crystal": 0.88}, "1.5 THz": {"by_the_defects": 0.2, "by_their_bonds_alone": 0.094, "in_the_pure_crystal": 2.3}, "2 THz": {"by_the_defects": 0.72, "by_their_bonds_alone": 0.34, "in_the_pure_crystal": 5.0}, "3 THz": {"by_the_defects": 6.2, "by_their_bonds_alone": 3.0, "in_the_pure_crystal": 13}, "4 THz": {"by_the_defects": 44, "by_their_bonds_alone": 38, "in_the_pure_crystal": 39}, "6 THz": {"by_the_defects": 120, "by_their_bonds_alone": 120, "in_the_pure_crystal": 56}}}, "lowest_resonance": {"frequency_THz": 7.2}, "the_guest's_neighbours": [{"to": "4 Si", "distance_Å": 2.49, "stretching_constant_eV_per_Å2": 4.7}, {"to": "6 Si", "distance_Å": 2.77, "stretching_constant_eV_per_Å2": 2.2}], "principal_stiffnesses_against_moving_that_atom_alone_eV_per_Å2": {"Na": [8.7, 8.7, 8.7]}}, "PBEsol": {"mean_conductivity_at_300_K_without_free_carriers_W_per_m_K": {"pure": 127, "1e17 per cm³": 127, "1e18 per cm³": 127, "1e19 per cm³": 121, "1e20 per cm³": 90.9, "1e21 per cm³": 45.7}, "defects_per_cm3_that_lower_it_by": {"a tenth": 2.1e+19, "half": 3.8e+20}, "with_1e20_defects_per_cm3": {"fall_at_300_K_percent": 29, "added_thermal_resistivity_at_300_K_m_K_per_kW": 3.1, "conductivity_at_300_K_with_part_of_the_scattering_W_per_m_K": {"the change of the bonds alone, as if the guest had no mass": 97.4}, "other_conductivities_W_per_m_K": {"at 200 K": {"pure": 231, "with_defects": 147}, "at 400 K": {"pure": 87.3, "with_defects": 66.8}, "at 600 K": {"pure": 52.9, "with_defects": 43.9}, "with boundaries that limit free paths to 20 nm, at 300 K": {"pure": 15.3, "with_defects": 11.8}, "with boundaries that limit free paths to 100 nm, at 300 K": {"pure": 36.2, "with_defects": 23.8}, "with boundaries that limit free paths to 1000 nm, at 300 K": {"pure": 73.1, "with_defects": 46.2}}, "below_which_half_of_the_heat_is_carried_by_relaxation_times_at_300_K": {"frequency_THz": {"pure": 2.6}, "free_path_nm": {"pure": 540}}, "mean_scattering_rates_of_phonons_at_300_K_per_ns": {"1 THz": {"by_the_defects": 0.05, "by_their_bonds_alone": 0.026, "in_the_pure_crystal": 1.1}, "1.5 THz": {"by_the_defects": 0.29, "by_their_bonds_alone": 0.15, "in_the_pure_crystal": 2.8}, "2 THz": {"by_the_defects": 1.1, "by_their_bonds_alone": 0.54, "in_the_pure_crystal": 6.3}, "3 THz": {"by_the_defects": 17, "by_their_bonds_alone": 12, "in_the_pure_crystal": 21}, "4 THz": {"by_the_defects": 62, "by_their_bonds_alone": 56, "in_the_pure_crystal": 66}, "6 THz": {"by_the_defects": 140, "by_their_bonds_alone": 140, "in_the_pure_crystal": 84}}}, "lowest_resonance": {"frequency_THz": 6.3}, "the_guest's_neighbours": [{"to": "4 Si", "distance_Å": 2.5, "stretching_constant_eV_per_Å2": 4.5}, {"to": "6 Si", "distance_Å": 2.77, "stretching_constant_eV_per_Å2": 2.1}], "principal_stiffnesses_against_moving_that_atom_alone_eV_per_Å2": {"Na": [8.3, 8.3, 8.4]}}}, "agreement": "At 300 K, 1e20 of these defects per cm³ lower the mean conductivity by 32% in r²SCAN, 32% in HSE06 and 29% in PBEsol. So the methods agree closely on the added resistivity, whose largest value is 1.12 times the smallest. The lowest resonance is at 7.2 THz in r²SCAN, 7.2 THz in HSE06 and 6.3 THz in PBEsol.", "structure": {"host": {"cell_in_Å": {"r²SCAN": {"a": 5.44}, "HSE06": {"a": 5.432}, "PBEsol": {"a": 5.436}}, "sites_in_r²SCAN": [["Si", "8a", 0.125, 0.125, 0.125]], "origin_choice": 2, "starting_structure": "a measured one from the Crystallography Open Database"}, "the_guest's_place_in_r²SCAN_as_fractions_of_the_cell": [0.876, 0.375, 0.874], "nearby_atoms_in_r²SCAN_in_Å_from_the_guest_with_x_along_a_and_y_in_the_plane_of_a_and_b": [["Na", 0.0, 0.0, 0.0], ["Si", 1.44, -1.45, 1.45], ["Si", 1.44, 1.44, -1.44], ["Si", -1.45, -1.45, -1.44], ["Si", -1.45, 1.44, 1.45], ["Si", 2.77, 0.0, 0.0], ["Si", -0.01, 2.77, 0.01], ["Si", 0.0, 0.0, -2.77], ["Si", -0.01, 0.0, 2.78], ["Si", 0.0, -2.78, 0.0], ["Si", -2.78, 0.0, 0.01]]}, "notes": {"on all the methods": ["These values are for this defect alone, spread at random, with no clusters or precipitates. The higher concentrations may be far more than the crystal can dissolve.", "A charged defect comes with free carriers or with other defects that balance its charge, and their own scattering is left out, as is any heat that carriers conduct. For a shallow dopant, the free carriers can scatter more than the dopant does.", "In r²SCAN the defect has less symmetry in the small supercell than in the large one. So where HSE06 and PBEsol split neighbours or stiffnesses that are alike in r²SCAN, that's probably their small supercell's doing.", "Spin–orbit coupling is left out.", "In r²SCAN, the added resistivity at 1e20 per cm³ changes by 1.9% without the finest mesh of wavevectors, by relaxation times.", "The pure crystal's own force constants and scattering rates were calculated once beforehand, in 83 core-hours, which the runs below leave out.", "VASP prints its BRMIX warning once in a charged cell's first, rough run, since that starts from neutral atoms' density. That one is harmless."]}, "run_times": ["r²SCAN relaxation in VASP, 3 runs (65 to 217 atoms): 545 to 1,635 s each on 32 vCPUs (AMD EPYC).", "r²SCAN relaxation in VASP (65 atoms): 186 s on 16 vCPUs (AMD EPYC).", "r²SCAN force constants in VASP (65 atoms): 367 s on 16 vCPUs (AMD EPYC).", "the change in the force constants, and the supercell's stability, 4 runs: 1 to 4 s each on 4 vCPUs (AMD EPYC, Intel Xeon).", "r²SCAN force constants in VASP, 3 runs (217 atoms): 879 to 1,728 s each on 32 vCPUs (AMD EPYC).", "the T-matrix, and the Boltzmann equation in phono3py, 3 runs: 298 to 550 s each on 16 vCPUs (AMD EPYC, Intel Xeon).", "the scattering's phase shifts, for any resonances, 3 runs: 73 to 84 s each on 16 vCPUs (AMD EPYC, Intel Xeon).", "HSE06 relaxation in VASP (65 atoms): 262 s on 16 vCPUs (AMD EPYC).", "HSE06 force constants in VASP (65 atoms): 1,161 s on 16 vCPUs (AMD EPYC).", "PBEsol relaxation in VASP (65 atoms): 50 s on 16 vCPUs (AMD EPYC).", "PBEsol force constants in VASP (65 atoms): 158 s on 16 vCPUs (AMD EPYC)."]}